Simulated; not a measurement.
{"formula": "Rh2HfSi", "space_group": "Cmcm", "property": "optical response and colour of a metal", "method": {"name": "r²SCAN", "program": "dft", "known_error": "In our tests on 21 metals, its reflectance near 633 nm missed the measured one by 4 percentage points in the median, but by 19 to 28 in copper, TiN and AuAl₂, and in an earlier test by 38 in VN."}, "notes": ["The spectrum is that of independent particles, without local fields or spin–orbit coupling. The free electrons' damping isn't calculated, but taken as 0.1 eV. The transitions between bands are smeared by 0.1 eV, and their lifetimes, which would smooth peaks and dips, are left out.", "A reflectance is a flat surface's at normal incidence, and the colour is that of its mirror reflection in daylight. They and ε are means over polarisations. The film is free-standing and has that mean ε, and the sunlight is AM1.5G. The sphere is far smaller than the wavelength, and a value for a range is a mean over photon energy.", "The lowest plasmon is taken as the first energy at which ε₁ rises through zero with an ε₂ under 2, or under 5 if that zero is sharp. The strongest peak of energy loss can lie far higher. Over 8 eV ε₁ often grazes zero, so the plasmon can be many eV wide, and another zero could have counted. Its energy hasn't been tested against measurement."], "caution": "The crystal's structure or ground state is in some doubt; see the notes after the results.", "values": {"unscreened_plasma_energy_of_free_electrons_eV": 3.8, "least_unscreened_plasma_energy_over_polarisations_eV": 3.05, "polarisation_of_plasmon_and_onset": "along a", "lowest_plasmon_eV": 20.35, "interband_onset_eV": null, "reflectance_percent": {"450 nm": 49, "550 nm": 51, "633 nm": 54, "650 nm": 53}, "permittivity_at_633_nm": {"ε1": 6.8, "ε2": 22}, "interband_ε2": {"0.5 eV": 26, "0.75 eV": 25, "1 eV": 24, "1.25 eV": 22, "1.5 eV": 23, "2 eV": 22, "3 eV": 16, "5 eV": 9.4}, "colour_CIELAB": {"L*": 77, "a*": 3, "b*": 3, "C*": 4}, "sunlight_absorbed_by_an_opaque_piece_percent": 47, "daylight_through_a_10_nm_film_percent": 23, "width_of_hyperbolic_range_eV": 0.0, "absorption_of_a_small_sphere_in_water_um2_per_um3": {"400 to 700 nm": 13, "700 to 1350 nm": 4.4}, "mean_interband_ε2_from_800_to_2500_nm": 24}, "structure": {"cell": {"a": 3.474, "b": 9.95, "c": 6.997}, "sites": [["Rh", "8f", 0, 0.1379, 0.0498], ["Hf", "4c", 0, 0.4522, 0.25], ["Si", "4c", 0, 0.732, 0.25]], "relaxed_in": "r²SCAN", "starting_structure": "a calculated one from the Open Quantum Materials Database"}, "ground_state": {"method": "r²SCAN", "program": "dft", "energy_above_hull_meV_per_atom": 20, "magnetic_order": "none"}, "notes_on_the_results": {"notes": ["The free electrons' plasma energy is 3.80 eV (4.9 along a, 3.0 along b and 3.1 along c). The plasmon is given for light polarised along a, where the crystal conducts best. That polarisation's ε₁ first rises through zero at 1.20 eV, but with an ε₂ of 26 that is too damped to count as a plasmon. The lowest zero that is sharp, or has little loss, is the plasmon at 20.35 eV.", "For light polarised along a, the ε₂ of the transitions between bands is already over 1 at 0.3 eV, the lowest energy that is looked at, so no onset is given. A clear window, in which it stays under 1 just above the plasmon, is looked for only where the plasmon lies under 5 eV.", "At 633 nm, by axis, ε is −4.2 + 22i along a, 7.6 + 20i along b and 17 + 25i along c. Depending on the polarisation, it reflects 59% along a, 49% along b and 52% along c, a contrast of 10 points.", "The absorption of a small sphere of it in water has no strong, clear peak between 0.5 and 5 eV, but rises to 51 μm² per μm³ by 5 eV. The sphere's plasmon needs ε₁ near −3.5 and a small ε₂.", "From 5.53 eV to 7.79 eV, ε₁ is negative for one polarisation and positive for another, and that is the widest of several such stretches. But to count as hyperbolic it has to be larger in size than ε₂ in both, and no such range is 0.05 eV wide. Within that stretch it comes nearest at 7.16 eV, where ε is −1.4 + 6.2i along a, 1.3 + 6.5i along b and 0.20 + 6.3i along c.", "The remaining notes are on the crystal's structure and ground state.", "Learned potentials relaxed some other structures of this formula and put them higher, and DFT didn't calculate them, so one may still be lower."]}, "run_times": {"this_property": ["r²SCAN single point with independent-particle optics (8 atoms, 540 k-points, 270-point k-mesh for the optics, 134 bands, k·p interpolation between the k-points): 1.7 min on 4 vCPUs (AMD EPYC)."]}}